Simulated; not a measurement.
{"formula": "BiSb3Se6", "space_group": "P2_1/m", "property": "point defect", "of": {"defect": "Pb on Bi's site"}, "method": {"name": "DD-RSH-CAM supercell at one k-point, with the atoms held where r²SCAN+rVV10 left them after a search in PBEsol, and corrected for its size", "program": "VASP 6.6.1, with our DFT code for the band gap and the permittivities, and pydefect 0.10.1 for the correction", "known_error": "Four deep acceptors' levels were 0.4 to 1.2 eV deeper than measured."}, "notes": ["Charges from +1 to −1 were calculated, in a supercell of 60 atoms whose images lie 11.9 Å apart. There, at one mean-value k-point, away from Γ, VASP relaxed ten defect structures with PBEsol, and then, with r²SCAN+rVV10, the best at each charge that the defect held. A relaxation stops, often at its first step in the second functional, once it is predicted to gain under 4 meV more in the first or 8 meV in the second, and that gain is counted. One that runs out of steps may have up to 50 meV left. The size correction (after Kumagai and Oba) uses a static permittivity of 31 to 135 by axis.", "Spin–orbit coupling is left out, and could move a level in the 6p shell of Pb by half an eV or more, though hardly one in its 6s shell.", "Only the nearest neighbours are listed, so longer bonds may be left out.", "The remaining notes are on the crystal's structure and ground state.", "The ground state's band edges weren't searched for again with spin–orbit coupling, so its gap with that may be too wide. The ground state's two gaps alone don't show whether spin–orbit coupling has inverted the bands.", "Without spin–orbit coupling, the gap in r²SCAN+rVV10 of a compound of Pb, Bi or Po can be far wider than the real one, as it is in PbTe and Bi₂Te₃.", "With spin–orbit coupling a gap in r²SCAN+rVV10 is usually too narrow, unless the bands are inverted, so it needn't be nearer the real one than the gap without."], "caution": "Some of these results are doubtful; see the notes after them.", "values": {"host_band_gap_eV": 0.76, "stable_charges": [1, -1], "further_charges_may_be_stable": true, "transition_levels": [{"charges": "+1/-1", "above_valence_band_eV": 0.01, "below_conduction_band_eV": 0.75}]}, "structure": {"cell": {"a": 11.912, "b": 4.034, "c": 12.282, "beta": 105.68}, "sites": [["Bi", "2e", 0.1757, 0.25, 0.4963], ["Sb", "2e", 0.3521, 0.25, 0.9323], ["Sb", "2e", 0.5865, 0.25, 0.6448], ["Sb", "2e", 0.9426, 0.25, 0.1678], ["Se", "2e", 0.1313, 0.25, 0.9836], ["Se", "2e", 0.2521, 0.25, 0.2946], ["Se", "2e", 0.5859, 0.25, 0.9066], ["Se", "2e", 0.6128, 0.25, 0.4397], ["Se", "2e", 0.7589, 0.25, 0.2428], ["Se", "2e", 0.975, 0.25, 0.6204]], "relaxed_in": "r²SCAN+rVV10", "starting_structure": "a calculated one from the Alexandria database"}, "ground_state": {"method": "r²SCAN+rVV10", "program": "our DFT code", "energy_above_hull_meV_per_atom": 23, "magnetic_order": "none"}, "notes_on_the_results": {"notes": ["VASP then ran DD-RSH-CAM on three of the defect's structures and on the perfect cell, with the atoms held. Those are the states that were stable in r²SCAN or might become so, and the hybrid hasn't tested any other charge. The valence-band top is the perfect cell's highest level, moved by r²SCAN's step from its k-point to the true top, and the gap of 0.8 eV is DD-RSH-CAM's by our DFT code. These values leave out spin–orbit coupling, which narrows the ground state's gap by 0.24 eV. DD-RSH-CAM's share of exact exchange falls from 100% at short range to 6% at long range, which is the inverse of the crystal's electronic permittivity, and is half way between at 0.4 Å.", "As the Fermi level rises through the gap, the defect's charge goes from +1 to −1. (+1/−1) lies 0.01 eV above the valence-band top and 0.75 eV below the conduction-band bottom. It takes more than one electron at once, but there the charge 0 lies 0.01 eV higher by a hydrogen-like estimate, so near that a negative U isn't shown.", "Counting from the valence-band top, the study from r²SCAN+rVV10's energies, in HSE06's gap of 0.8 eV, has (0/−1) shallow, under 0.01 eV from the valence-band top by a hydrogen-like model.", "At a charge of −1, it has 7 Se at 2.98 to 3.56 Å, where Bi had 7 Se at 2.82 to 3.69 Å. At a charge of +1, it has 8 Se at 2.97 to 3.35 Å, where Bi had 6 Se at 2.82 to 3.16 Å, and lies 0.7 Å off the site, and one Se atom has moved 1.0 Å off its site, and two Se have formed a bond of 2.41 Å.", "In DD-RSH-CAM some of the charge is in a band at a charge of 0, so that state is left out.", "A charge of 0 came out stable in r²SCAN, and here its energy is only an estimate, so the level that skips it may be false.", "The level (+1/−1) lies so near the valence-band top that the charge +1 may not be stable."]}, "run_times": {"this_property": ["Our DFT code, r²SCAN DFPT permittivity and Born charges with their ground state (20 atoms, 48 k-points, 144-point k-mesh for the density and further k-points of its own for the field's response): 22 s on one H100 GPU.", "Our DFT code, RPA@r²SCAN dielectric matrix at one q-point with its ground state (20 atoms, 2 k-points, 2,370 empty bands, 100 eV screening cutoff): 98 s on 16 vCPUs (AMD EPYC).", "Our DFT code, DD-RSH-CAM single point (20 atoms, 36 k-points): 37 min on 32 vCPUs (Intel Xeon).", "Our DFT code, DD-RSH-CAM's screened stand-in single point with band energies (20 atoms, 36 k-points, bands at 8 k-points): 5.1 h on 32 vCPUs (Intel Xeon).", "Our DFT code, r²SCAN single point, 2 runs (20 atoms): 9 s (18 k-points) and 41 s (72 k-points) on 4 vCPUs.", "Our DFT code, r²SCAN single point with band energies, 2 runs (20 atoms, 48 k-points): 61 s (bands at 26 k-points) and 90 s (bands at 101 k-points) on 4 vCPUs (Intel Xeon 6975P-C).", "Our DFT code, r²SCAN single point with band energies (20 atoms, 48 k-points, bands at 53 k-points): 3 s on one H100 GPU.", "Our DFT code, HSE06 single point with band energies (20 atoms, 36 k-points, bands at 7 k-points): 2.4 h on 32 vCPUs (Intel Xeon).", "Our DFT code, r²SCAN single point with band energies (20 atoms, 36 k-points, bands at 4 k-points): 65 s on 4 vCPUs (Intel Xeon).", "Our DFT code, r²SCAN DFPT Γ-point phonons, permittivity and Born charges with their ground state (20 atoms, 48 k-points, 144-point k-mesh for the density and further k-points of its own for the field's response): 6.9 min on 16 vCPUs (AMD EPYC).", "Our DFT code, r²SCAN DFPT Γ-point phonons with their ground state (20 atoms, 180 k-points): 5.4 min on 16 vCPUs (AMD EPYC).", "pydefect, finite-size charge corrections, 11 runs: 1 to 5 s each on 4 vCPUs, summing to 33 s.", "Its runs, timed or not, include those on the perfect crystal, and the semilocal search for the defect's structures."]}}